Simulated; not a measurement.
{"formula": "Ni9In2Ga", "space_group": "P4/mmm", "property": "relaxed structure and formation energy", "method": {"name": "r²SCAN", "program": "dft", "known_error": "On magnetic metals in our tests, it missed measured formation enthalpies by 0.08 eV per atom and volumes by 2% on average. Its competing phases and elements may have used any of our builds. Put on one zero, their energies agreed within 0.13 meV per atom in nine of ten, but about one magnetic run in fifty ended in another state."}, "notes": ["A learned potential took the relaxation's first steps, and DFT finished it. No distortion of lower symmetry was looked for, except any that an order of spins or orbitals brings, so the crystal may be unstable against one.", "The hull is built from a list of measured and predicted phases of these elements, in the same method. Most of those were relaxed by a learned potential and then loosely by DFT, which in a few left the potential's cell as it was.", "In our tests the cohesive energies of 22 transition metals missed by 0.4 eV per atom on average, and a compound carries its elements' errors in proportion.", "The states at the Fermi level are averaged over about 0.1 eV.", "A label such as Ni1 counts that element's sites, in the structure's order.", "Our list of phases has no other structure of this formula, so none was compared.", "r²SCAN can give a metal moments that are too large, or that the real one lacks, and can choose the wrong order."], "values": {"formation_energy_eV_per_atom": -0.116, "energy_above_hull_meV_per_atom": 51, "cohesive_energy_eV_per_atom": 4.24, "band_gap_eV": 0.0, "states_at_fermi_level_per_eV_per_atom": 0.63, "unenhanced_sommerfeld_coefficient_mJ_per_K2_per_mol_of_atoms": 1.49, "density_g_per_cm3": 9.44, "volume_Å3_per_atom": 12.13, "magnetic_order": "ferromagnetic", "kind_of_order_is_decided_in_this_method": true, "net_moment_μB_per_formula_unit": 2.79, "dimensions_of_bonding": 3, "is_polar": false, "nearest_neighbours_Å": {"Ni–Ga": 2.48, "Ni–Ni": 2.48, "Ni–In": 2.59}, "neighbours": {"Ni1": "8 Ni at 2.48 Å and 4 Ga at 2.59 Å [cuboctahedron]", "Ni2": "8 Ni (4 at 2.59 and 4 at 2.62 Å) and 4 In at 2.62 Å [cuboctahedron]", "Ni3": "4 In at 2.59 Å and 8 Ni (4 at 2.62 and 4 at 2.63 Å) [cuboctahedron]", "Ni4": "8 Ni (2 at 2.48, 4 at 2.59 and 2 at 2.63 Å), 2 Ga at 2.48 Å and 2 In at 2.63 Å [cuboctahedron]", "In": "12 Ni (4 at 2.59, 4 at 2.62 and 4 at 2.63 Å) [cuboctahedron]", "Ga": "12 Ni (8 at 2.48 and 4 at 2.59 Å) [cuboctahedron]"}, "shortest_distances_of_other_pairs_Å": {"In–Ga": 3.56, "In–In": 3.66, "Ga–Ga": 3.66}, "lowest_mixture_of_other_formulas": [{"formula": "Ni3Ga", "space_group": "Pm-3m", "share_of_atoms": 0.333, "formation_energy_eV_per_atom": -0.278, "structure_is_from": "the Materials Project"}, {"formula": "NiIn", "space_group": "P6/mmm", "share_of_atoms": 0.333, "formation_energy_eV_per_atom": -0.222, "structure_is_from": "the Materials Project"}, {"formula": "Ni", "share_of_atoms": 0.333}], "energy_above_that_mixture_meV_per_atom": 51}, "structure": {"cell": {"a": 3.658, "c": 10.873}, "sites": [["Ni", "1a", 0, 0, 0], ["Ni", "2e", 0, 0.5, 0.5], ["Ni", "2g", 0, 0, 0.3281], ["Ni", "4i", 0, 0.5, 0.1537], ["In", "2h", 0.5, 0.5, 0.3274], ["Ga", "1c", 0.5, 0.5, 0]], "relaxed_in": "r²SCAN", "before_relaxation": {"source": "a calculated one from the Alexandria database", "space_group": "P4/mmm", "cell": {"a": 3.705, "c": 10.986}, "sites": [["Ni", "1a", 0, 0, 0], ["Ni", "2e", 0, 0.5, 0.5], ["Ni", "2g", 0, 0, 0.3278], ["Ni", "4i", 0, 0.5, 0.1537], ["In", "2h", 0.5, 0.5, 0.3276], ["Ga", "1c", 0.5, 0.5, 0]]}}, "notes_on_the_results": {"notes": ["The formation energy is relative to ferromagnetic fcc Ni, tetragonal In and α-Ga.", "The relaxed crystal is itself among the listed phases, one from Alexandria."]}, "run_times": {"relaxation_and_ground_state": ["The learned potential PET-OMat, first guess at the structure, which DFT may not use (12 atoms): 9 s on 4 vCPUs (AMD EPYC).", "r²SCAN single point, 12 runs (12 atoms): from 16 s (256 k-points, light settings) to 60 s (256 k-points, spin-polarised, light settings) on 4 vCPUs (Intel Xeon), summing to 6.6 min.", "r²SCAN single point, 14 runs (spin-polarised): from 19 s (12 atoms, 784 k-points) to 82 s (24 atoms, 392 k-points) on 16 vCPUs (Intel Xeon), summing to 9.8 min.", "r²SCAN relaxation, 3 runs (spin-polarised): from 23 s (12 atoms, 256 k-points, 5 steps) to 2.4 min (24 atoms, 392 k-points, 4 steps) on 16 vCPUs (Intel Xeon), summing to 3.8 min.", "r²SCAN single point with band energies (12 atoms, 784 k-points, bands at 156 k-points, spin-polarised): 36 s on 16 vCPUs (Intel Xeon).", "Together these used 4.2 vCPU-hours."]}}